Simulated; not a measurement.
{"material": "Hf0.5Zr0.5O2 with Ti on 18.8% of the cation sites, stress-free", "series": ["Hf0.5Zr0.5O2 with 6 X on cation sites, in a cell of 32 formula units, stress-free: the element X changes", "Hf0.5Zr0.5O2 with n Ti on cation sites, in a cell of 32 formula units, stress-free: the number n changes", "Fluorite oxides with 6 Ti on cation sites, in a cell of 32 formula units, stress-free: the host changes"], "method": "Plane-wave PAW DFT in our DFT code, with static nuclei, in a neutral periodic cell of 32 formula units, Hf13Zr13Ti6O64. Structures were searched with the learned potential PET-MAD, which also proposed the steps, and relaxed on r²SCAN+rVV10's forces at the k-point (¼, ¼, ¼). Values in r²SCAN, PBEsol and LDA are each relaxed again in that functional, on its own lattice, and HSE06's are single points on the r²SCAN+rVV10 structures. Energies, gaps and charges are taken on four k-points that include Γ, after a search for lower electronic states, which also tries spin in the main method, and in the others if the gap is narrow. A gap is between the last filled and the first empty level there, a defect's included. The smooth cutoff is centred at 570 eV, or 510 eV in HSE06. The cell's edges are free and its angles held. The polar phase's long axis is a, its polar and spacer layers alternate along b, and its polar axis is c. Space groups are those of the pure oxides. The starting state was tested for a plateau by relaxing its atoms further, towards 0.001 eV/Å, and then its cell if they moved, and any fall of over 0.5 meV per formula unit was kept. The reversed states and any minimum on a route weren't tested so. The cations are in one fixed quasi-random arrangement. Coordinations are Hoppe's effective ones, with their weighted bond lengths. The dopants' and vacancies' sites aren't searched again in the reversed state, so it can differ in energy. Uniform reversal is a climbing elastic band on which the rows of anions along c are held in step, as is the ions' net shift along a and b. The atoms are otherwise free. A barrier is its top over the starting state. That top wasn't tested for a second unstable direction, so a lower way may lie beside it. The polarisation is half the charge that a reversal moves along c, by Berry phases. Those phases, and the images' and the reversed state's energies, are at (¼, ¼, ¼). The steepest slope is the field along c at which the band's own path would run downhill throughout. Nothing is relaxed in a field, so it only estimates the intrinsic coercive field. Real films switch by nuclei and moving walls, at lower fields. The free path holds no atoms, and its barrier depends on the cell's size. It was searched with PET-MAD, on which its way between the saddles rests. The other methods have only the saddle that is highest in the main one.", "known_errors": ["The checks against measurements give mean differences, for r²SCAN+rVV10 unless another method is named. Our marks were set beforehand. A value's is in brackets, and changes between compositions or stresses have to be within 50% of their size, with 80% going the right way.", "The polarisation by the tetragonal route, against spontaneous ones inferred from Y-doped HfO2 films: 12% off on 3 values (mark 20%). This met our marks.", "That polarisation, against √3 times the remanent one of (111) HfO2 films with Ce, Y or Zr: 2.1 times as large on 5 values (mark 20%); the changes are 46% off; 2 of 2 go the right way. This missed our marks. A remanent value counts only the part of a film that is polar and switches.", "The steepest slope of a uniform reversal's energy against its polarisation, on the route where it's least, against the coercive fields along c of (111) HfO2 films with Ce, Y or Zr: 7.7 times as large on 5 values (mark 50%). This missed our marks. Films switch by nuclei and moving walls.", "Barriers have no measured values. Other dopants weren't checked, nor the effects of vacancies or strain.", "VASP's r²SCAN+rVV10 differs by 4% on 22 barriers (of 74 meV per formula unit on average).", "In undoped crystals, on 24 barriers (of 106 meV per formula unit on average), the differences from the RPA are 5% for r²SCAN+rVV10, 7% for r²SCAN, 5% for PBEsol, 9% for LDA and 12% for HSE06.", "The free path is searched twice, the second time harder, and the lower sound one is kept. ", "Our DFT code warns that the Berry phases' mesh is coarse, but 2×2×4 k-points changed 15 polarisations by 0.3% at most.", "Another quasi-random arrangement of the dopants changed 48 uniform barriers by 11% on average, and 37 meV per formula unit at most."], "doubts": ["Some of these results are doubtful; see the notes after them."], "starting_state": {"r²SCAN+rVV10": {"a_b_c_A": [5.237, 4.977, 5.022], "volume_per_cation_site_A3": 32.72, "by_element": {"Ti": {"coordination": 5.7, "bond_A": 1.999, "bader_charge_e": 2.35}, "Hf": {"coordination": 6.7, "bond_A": 2.122, "bader_charge_e": 2.73}, "Zr": {"coordination": 6.7, "bond_A": 2.136, "bader_charge_e": 2.69}, "O": {"coordination": 3.2, "bond_A": 2.1, "bader_charge_e": -1.32}}, "mean_anion_shifts_from_fluorite_A": {"tetragonal_along_a": 0.378, "polar_along_c": 0.265, "antipolar_along_c": 0.278}}, "gap_eV": {"r²SCAN+rVV10": 3.15, "HSE06": 4.39}}, "uniform_reversal": {"by the tetragonal structure": {"motion": "The threefold oxygens go back through their fluorite sites, and the same layers end polar.", "barrier_meV_per_formula_unit": {"r²SCAN+rVV10": 47.6, "r²SCAN": 42.3, "PBEsol": 47.6, "LDA": 54.3, "HSE06": 40.0}, "polarisation_uC_per_cm2": {"r²SCAN+rVV10": 51.5, "r²SCAN": 44.3, "PBEsol": 53.2, "LDA": 58.3}, "steepest_slope_as_a_field_there_and_back_MV_per_cm": {"r²SCAN+rVV10": [16.2, 11.4], "r²SCAN": [17.8, 16.0], "PBEsol": [14.6, 10.6], "LDA": [15.8, 10.8]}, "reversed_state's_energy_meV_per_formula_unit": {"r²SCAN+rVV10": -1.2, "r²SCAN": 0.0, "PBEsol": -1.5, "LDA": -1.3}, "r²SCAN+rVV10": {"tetragonal_minimum": "a distorted one, in which only 58% of the Hf and Zr that could have eight bonds keep them", "anions'_mean_travel_against_the_cations_A": 0.536, "effective_charge_of_an_anion_over_that_travel_e": -1.96, "images": {"charge_switched_uC_per_cm2": [0.0, 9.6, 17.3, 26.0, 34.3, 42.4, 47.9, 58.4, 70.7, 75.8, 83.7, 93.7, 102.9], "energy_meV_per_formula_unit": [0.0, 10.4, 34.4, 47.6, 38.4, 20.6, 11.8, 18.6, 27.0, 25.5, 17.2, 5.1, -1.2], "largest_force_left_eV_per_A": 0.04}}, "top": {"r²SCAN+rVV10": {"a_b_c_A": [5.238, 5.023, 5.023], "volume_per_cation_site_A3": 33.04, "by_element": {"Ti": {"coordination": 4.8, "bond_A": 1.937, "bader_charge_e": 2.34}, "Hf": {"coordination": 6.1, "bond_A": 2.108, "bader_charge_e": 2.73}, "Zr": {"coordination": 6.3, "bond_A": 2.127, "bader_charge_e": 2.69}, "O": {"coordination": 2.9, "bond_A": 2.078, "bader_charge_e": -1.32}}, "mean_anion_shifts_from_fluorite_A": {"tetragonal_along_a": 0.354, "polar_along_c": 0.122, "antipolar_along_c": 0.099}}, "gap_eV": {"r²SCAN+rVV10": 3.28, "HSE06": 4.52}}}, "with the layers changing roles": {"motion": "The spacer layers turn polar as the polar ones turn into spacers. Halfway is the Pbcn structure, or the tetragonal one where the antipolar shift vanishes.", "barrier_meV_per_formula_unit": {"r²SCAN+rVV10": 37.3, "PBEsol": 42.0}, "HSE06_along_the_band": {"about": "The r²SCAN+rVV10 top is image 4, where the start is 0. HSE06 was run on each inner image whose r²SCAN+rVV10 energy over the start is positive and exceeds 80% of HSE06's at that top, and its highest counts as its top. Its own path wasn't relaxed.", "energy_by_image_meV_per_formula_unit": {"1": -4.2, "2": -1.5, "3": -0.8, "4": -7.1, "5": -24.2, "6": -36.6, "7": -29.3, "8": -15.0, "9": -9.6, "10": -11.2, "11": -18.6}}, "polarisation_uC_per_cm2": {"r²SCAN+rVV10": 47.1, "r²SCAN": 40.9, "PBEsol": 48.7, "LDA": 57.9}, "steepest_slope_as_a_field_there_and_back_MV_per_cm": {"r²SCAN+rVV10": [7.2, 10.3], "r²SCAN": [7.5, 9.2], "PBEsol": [7.3, 10.9], "LDA": [11.7, 14.9]}, "reversed_state's_energy_meV_per_formula_unit": {"r²SCAN+rVV10": -7.5, "r²SCAN": -11.1, "PBEsol": -5.9, "LDA": -2.5}, "antipolar_shift_near_halfway_A": {"r²SCAN+rVV10": 0.38, "r²SCAN": 0.38, "PBEsol": 0.38, "LDA": 0.37}, "r²SCAN+rVV10": {"anions'_mean_travel_against_the_cations_A": 0.493, "effective_charge_of_an_anion_over_that_travel_e": -1.95, "images": {"charge_switched_uC_per_cm2": [0.0, 10.1, 20.7, 30.7, 38.4, 46.6, 51.4, 56.5, 63.7, 69.3, 77.0, 85.6, 94.2], "energy_meV_per_formula_unit": [0.0, 6.5, 21.0, 33.7, 37.5, 31.9, 26.6, 29.0, 33.3, 30.8, 18.8, 1.0, -7.5], "largest_force_left_eV_per_A": 0.04}}, "top": {"r²SCAN+rVV10": {"a_b_c_A": [5.501, 4.947, 5.085], "volume_per_cation_site_A3": 34.59, "by_element": {"Ti": {"coordination": 5.5, "bond_A": 1.961, "bader_charge_e": 2.37}, "Hf": {"coordination": 5.7, "bond_A": 2.078, "bader_charge_e": 2.73}, "Zr": {"coordination": 5.7, "bond_A": 2.095, "bader_charge_e": 2.7}, "O": {"coordination": 2.8, "bond_A": 2.057, "bader_charge_e": -1.32}}, "mean_anion_shifts_from_fluorite_A": {"tetragonal_along_a": 0.505, "polar_along_c": 0.071, "antipolar_along_c": 0.32}}, "gap_eV": {"r²SCAN+rVV10": 3.61, "HSE06": 4.87}}}, "across the cation planes": {"motion": "The threefold oxygens go on through a plane of cations, by the Pbcm structure. That moves charge the opposite way to the other two routes.", "barrier_meV_per_formula_unit": {"r²SCAN+rVV10": 105.6, "r²SCAN": 121.8, "PBEsol": 105.3, "LDA": 100.8, "HSE06": 134.1}, "polarisation_uC_per_cm2": {"r²SCAN+rVV10": 71.5, "r²SCAN": 77.1, "PBEsol": 70.2, "LDA": 67.6}, "steepest_slope_as_a_field_there_and_back_MV_per_cm": {"r²SCAN+rVV10": [12.4, 12.6], "r²SCAN": [12.9, 13.4], "PBEsol": [13.1, 13.2], "LDA": [13.7, 13.7]}, "reversed_state's_energy_meV_per_formula_unit": {"r²SCAN+rVV10": -1.1, "r²SCAN": 0.2, "PBEsol": -1.5, "LDA": -1.4}, "r²SCAN+rVV10": {"anions'_mean_travel_against_the_cations_A": 0.72, "effective_charge_of_an_anion_over_that_travel_e": -2.03, "images": {"charge_switched_uC_per_cm2": [0.0, 9.4, 20.2, 33.7, 50.6, 70.5, 91.6, 109.3, 123.1, 133.7, 143.0], "energy_meV_per_formula_unit": [0.0, 6.2, 26.8, 60.4, 92.1, 105.5, 92.7, 61.3, 26.5, 5.4, -1.1], "largest_force_left_eV_per_A": 0.03}}, "top": {"r²SCAN+rVV10": {"a_b_c_A": [5.216, 4.907, 4.982], "volume_per_cation_site_A3": 31.88, "by_element": {"Ti": {"coordination": 5.5, "bond_A": 1.972, "bader_charge_e": 2.34}, "Hf": {"coordination": 6.4, "bond_A": 2.122, "bader_charge_e": 2.72}, "Zr": {"coordination": 6.3, "bond_A": 2.128, "bader_charge_e": 2.67}, "O": {"coordination": 3.0, "bond_A": 2.078, "bader_charge_e": -1.31}}, "mean_anion_shifts_from_fluorite_A": {"tetragonal_along_a": 0.362, "polar_along_c": 0.614, "antipolar_along_c": 0.615}}, "gap_eV": {"r²SCAN+rVV10": 3.28, "HSE06": 4.46}}}}, "easiest_uniform_route": {"r²SCAN+rVV10": "with the layers changing roles", "PBEsol": "with the layers changing roles", "LDA": "by the tetragonal structure"}, "lowest_free_path_found": {"search": "PET-MAD relaxed 14 paths, towards 3 reversed states. The one that was kept, by its r²SCAN+rVV10 top, began as the route by the tetragonal structure, taken as a moving front. It has 3 high summits in PET-MAD, of which r²SCAN+rVV10 refined 1.", "barrier_meV_per_formula_unit": {"r²SCAN+rVV10": 25.8, "PBEsol": 25.2, "LDA": 32.4, "HSE06": 13.9}, "r²SCAN+rVV10": {"barrier_eV_per_cell": 0.83, "barrier_over_the_lowest_uniform_one": 0.69, "rows_of_oxygen_at_the_top": {"under a fifth of the way": 2, "on their way": 6, "over four fifths of the way": 0}}, "top": {"r²SCAN+rVV10": {"a_b_c_A": [5.243, 5.022, 5.038], "volume_per_cation_site_A3": 33.16, "by_element": {"Ti": {"coordination": 5.0, "bond_A": 1.94, "bader_charge_e": 2.35}, "Hf": {"coordination": 6.3, "bond_A": 2.112, "bader_charge_e": 2.73}, "Zr": {"coordination": 6.4, "bond_A": 2.132, "bader_charge_e": 2.69}, "O": {"coordination": 3.0, "bond_A": 2.078, "bader_charge_e": -1.32}}, "mean_anion_shifts_from_fluorite_A": {"tetragonal_along_a": 0.368, "polar_along_c": 0.102, "antipolar_along_c": 0.123}}, "gap_eV": {"r²SCAN+rVV10": 3.43, "HSE06": 4.67}}}, "changes": {"from": "Hf0.5Zr0.5O2, stress-free", "the barrier to uniform reversal by the tetragonal structure, in meV per formula unit": {"r²SCAN+rVV10": -14.6, "r²SCAN": -18.8, "PBEsol": -11.6, "LDA": -2.6, "HSE06": -19.4, "methods_agree_on_the_sign": "yes"}, "the barrier to uniform reversal with the layers changing roles, in meV per formula unit": {"methods_agree_on_the_sign": "yes"}, "the barrier to uniform reversal across the cation planes, in meV per formula unit": {"r²SCAN+rVV10": -42.6, "r²SCAN": -40.0, "PBEsol": -47.1, "LDA": -47.5, "HSE06": -47.4, "methods_agree_on_the_sign": "yes"}, "the barrier on the lowest free path found, in meV per formula unit": {"methods_agree_on_the_sign": "yes", "note": "The two paths lead to different reversed states, by different routes, which the methods can rank differently."}, "the polarisation that reverses by the tetragonal structure, in μC/cm²": {"r²SCAN+rVV10": -2.3, "r²SCAN": -7.7, "PBEsol": -1.3, "LDA": 1.6, "methods_agree_on_the_sign": "no"}, "the polarisation that reverses across the cation planes, in μC/cm²": {"r²SCAN+rVV10": 4.2, "r²SCAN": 8.6, "PBEsol": 3.2, "LDA": 0.9, "methods_agree_on_the_sign": "yes"}}, "r²SCAN+rVV10_structure_at_the_top_with_the_layers_changing_roles": {"cell_A": [[11.002, 0.0, 0.0], [0.0, 9.893, 0.0], [0.0, 0.0, 10.17]], "fractional_positions": {"Ti": "0.0328 0.9986 0.0114; 0.2179 0.5043 0.2684; 0.4759 0.2636 0.2725; 0.5300 0.5005 0.5213; 0.4719 0.7498 0.7606; 0.7198 0.4954 0.2736", "Hf": "0.0206 0.0061 0.5081; 0.9715 0.2422 0.7628; 0.0218 0.4993 0.5135; 0.9787 0.7511 0.2622; 0.2714 0.2460 0.5082; 0.2750 0.7449 0.5104; 0.4710 0.2469 0.7636; 0.5324 0.5059 0.0108; 0.4765 0.7401 0.2634; 0.7150 0.9999 0.7662; 0.7780 0.2505 0.0157; 0.7715 0.2425 0.5110; 0.7753 0.7473 0.0193", "Zr": "0.9821 0.2460 0.2604; 0.0294 0.5062 0.0102; 0.9742 0.7532 0.7607; 0.2332 0.0008 0.2600; 0.2283 0.0063 0.7611; 0.2779 0.2607 0.0268; 0.2284 0.5026 0.7577; 0.2744 0.7436 0.0041; 0.5162 0.9996 0.0210; 0.5161 0.0109 0.5033; 0.7273 0.0049 0.2596; 0.7292 0.5057 0.7593; 0.7667 0.7448 0.5064", "O": "0.1668 0.1242 0.1146; 0.0999 0.1311 0.3684; 0.1542 0.1319 0.6171; 0.0750 0.1134 0.8679; 0.0801 0.3926 0.1737; 0.1792 0.3985 0.4242; 0.0703 0.3940 0.6789; 0.1785 0.3952 0.9226; 0.1761 0.6168 0.1203; 0.0811 0.6159 0.3591; 0.1597 0.6240 0.6102; 0.0968 0.6374 0.8683; 0.0783 0.8940 0.1683; 0.1718 0.8882 0.4195; 0.0728 0.8961 0.6695; 0.1770 0.9001 0.9276; 0.4248 0.1505 0.1229; 0.3499 0.1272 0.3660; 0.3995 0.1176 0.6205; 0.3301 0.1363 0.8706; 0.3235 0.3726 0.1974; 0.4375 0.3630 0.4349; 0.3219 0.3531 0.6729; 0.4278 0.3646 0.9263; 0.4235 0.6355 0.1050; 0.3248 0.6278 0.3499; 0.4212 0.6236 0.6073; 0.3432 0.6276 0.8566; 0.3381 0.8708 0.1590; 0.4193 0.8582 0.4203; 0.3205 0.8478 0.6779; 0.4278 0.8574 0.9097; 0.6690 0.1187 0.1081; 0.5904 0.1440 0.3621; 0.6513 0.1256 0.6170; 0.5744 0.1161 0.8652; 0.5699 0.3874 0.1840; 0.6817 0.4003 0.4285; 0.5707 0.3946 0.6721; 0.6772 0.3943 0.9249; 0.6724 0.6133 0.1241; 0.5822 0.6171 0.3732; 0.6622 0.6167 0.6102; 0.5846 0.6344 0.8602; 0.5784 0.8871 0.1785; 0.6695 0.8993 0.4264; 0.5626 0.8821 0.6743; 0.6766 0.8936 0.9324; 0.9219 0.1247 0.1069; 0.8475 0.1178 0.3685; 0.9056 0.1210 0.6160; 0.8221 0.1372 0.8574; 0.8191 0.3652 0.1883; 0.9293 0.3485 0.4310; 0.8220 0.3545 0.6741; 0.9276 0.3579 0.9289; 0.9262 0.6407 0.1057; 0.8284 0.6201 0.3511; 0.9082 0.6253 0.6130; 0.8404 0.6312 0.8669; 0.8259 0.8567 0.1810; 0.9235 0.8532 0.4280; 0.8164 0.8553 0.6771; 0.9308 0.8732 0.9310"}}, "notes_on_the_results": {"doubts": ["On the route with the layers changing roles none of HSE06's inner points lies above the start, so it's given no barrier.", "On the free path HSE06 has only a point at the r²SCAN+rVV10 top, and is much lower there. Its own top may lie elsewhere on that path and be higher."]}, "run_times": ["tighter r²SCAN+rVV10 relaxations of the phases in our DFT code, 15 runs (96 atoms): 51 to 137 s each on 8 vCPUs (AMD EPYC, Intel Xeon).", "one route's r²SCAN+rVV10 relaxations and elastic bands in our DFT code, with starts and steps from PET-MAD, 4 runs (96 atoms): 915 to 1,487 s each on 4 vCPUs (AMD EPYC).", "a search for paths with PET-MAD, and its r²SCAN+rVV10 saddles in our DFT code (96 atoms): 971 s on 8 vCPUs (AMD EPYC).", "a search for paths with PET-MAD, and its r²SCAN+rVV10 saddles in our DFT code (96 atoms): 1,776 s on 16 vCPUs (AMD EPYC).", "r²SCAN+rVV10 single points in our DFT code, with a search for lower electronic states and Bader charges (96 atoms): 1,022 s on 16 vCPUs (AMD EPYC).", "the phases, bands and saddle relaxed again in r²SCAN, in our DFT code, with steps from PET-MAD (96 atoms): 2,079 s on 8 vCPUs (AMD EPYC).", "tighter r²SCAN relaxations of the phases in our DFT code (96 atoms): 337 s on 8 vCPUs (AMD EPYC).", "r²SCAN single points in our DFT code, with a search for lower electronic states (96 atoms): 435 s on 16 vCPUs (AMD EPYC).", "the phases, bands and saddle relaxed again in PBEsol, in our DFT code, with steps from PET-MAD (96 atoms): 1,359 s on 8 vCPUs (AMD EPYC).", "tighter PBEsol relaxations of the phases in our DFT code (96 atoms): 200 s on 8 vCPUs (AMD EPYC).", "PBEsol single points in our DFT code, with a search for lower electronic states (96 atoms): 110 s on 16 vCPUs (AMD EPYC).", "the phases, bands and saddle relaxed again in LDA, in our DFT code, with steps from PET-MAD (96 atoms): 2,074 s on 8 vCPUs (AMD EPYC).", "tighter LDA relaxations of the phases in our DFT code (96 atoms): 116 s on 8 vCPUs (AMD EPYC).", "LDA single points in our DFT code, with a search for lower electronic states (96 atoms): 110 s on 16 vCPUs (AMD EPYC).", "HSE06 single points in our DFT code, with a search for lower electronic states (96 atoms): 75 s on one H200.", "r²SCAN+rVV10 single points in our DFT code, with a search for lower electronic states and Berry phases (96 atoms): 1,751 s on 8 vCPUs (AMD EPYC).", "r²SCAN single points in our DFT code, with a search for lower electronic states and Berry phases (96 atoms): 1,016 s on 16 vCPUs (AMD EPYC).", "PBEsol single points in our DFT code, with a search for lower electronic states and Berry phases (96 atoms): 309 s on 16 vCPUs (AMD EPYC).", "LDA single points in our DFT code, with a search for lower electronic states and Berry phases (96 atoms): 240 s on 16 vCPUs (AMD EPYC).", "r²SCAN+rVV10 single points in our DFT code, with a search for lower electronic states, 2 runs (96 atoms): 201 to 232 s each on 8 vCPUs (AMD EPYC).", "HSE06 single points in our DFT code, with a search for lower electronic states (96 atoms): 108 s on one H100."]}